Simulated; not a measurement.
{"formula": "LuRh2", "space_group": "Fd-3m", "property": "surface energy and work function", "of": {"face": "(1 0 0)", "termination": "half a plane of Rh, with Lu at 0.93 Å beneath it as cut"}, "method": {"name": "r²SCAN on a slab", "program": "dft", "known_error": "In our r²SCAN tests, work functions were 0.2 eV too low on average and up to 0.7 (37 faces of 16 crystals), and five elements' mean surface energies within 21% of measurement; compounds' are untested."}, "notes": ["The surface stress is rough: in our test on one face of a metal, it went from 0.8 to 1.9 N/m with the mesh and the thickness.", "The cut leaves half of one plane on each side, and a face that ends in a whole plane can have very different values.", "The cut breaks 36.4 Lu–Rh (3.07 Å), 14.5 Rh–Rh (2.62 Å) and 7.3 Lu–Lu (3.21 Å) bonds per nm², for the two new faces together.", "The slab is bare and stoichiometric. A learned potential (PET-OMat) chose its cut and starting positions, from which r²SCAN relaxed it. A reconstruction may have been missed, and no other thickness was tried."], "values": {"surface_energy_J_per_m2": 2.09, "work_function_eV": 3.91, "tensile_surface_stress_averaged_over_directions_N_per_m": 2.0, "outer_atoms_move_out_from_slab_middle_A": {"Rh": -0.17}}, "structure": {"origin_choice": 2, "cell": {"a": 7.415}, "sites": [["Lu", "8a", 0.125, 0.125, 0.125], ["Rh", "16d", 0.5, 0.5, 0.5]], "relaxed_in": "r²SCAN", "starting_structure": "a measured one from the Crystallography Open Database", "slab": {"atoms": 48, "thickness_A": 14.8, "surface_cell": {"a": 5.24, "b": 10.49, "gamma": 90.0}}}, "ground_state": {"method": "r²SCAN", "program": "dft", "energy_above_hull_meV_per_atom": 0, "magnetic_order": "none"}, "notes_on_the_results": {"notes": ["Another cut of this face gives 2.12 J/m², as the mean of its two sides.", "Another cut of this face gives 1.97 J/m²."]}, "run_times": {"this_property": ["The learned potential PET-OMat, first guess at the structure, which DFT may not use (6 atoms): 8 s on 4 vCPUs (AMD EPYC).", "The learned potential PET-OMat, screening and relaxations of candidate slabs, 3 runs (at most 112 atoms): from 37 s (1 face) to 2.6 min (7 faces) on 16 vCPUs, summing to 4.2 min.", "r²SCAN relaxation in a fixed cell, 8 runs (cell with vacuum): from 21 s (24 atoms, 49 k-points, 4 steps) to 3.0 min (60 atoms, 21 k-points, 6 steps) on 16 vCPUs, summing to 11 min.", "r²SCAN single point, 12 runs: from 27 s (12 atoms, 1,152 k-points) to 2.6 min (48 atoms, 66 k-points, cell with vacuum) on 16 vCPUs, summing to 17 min.", "r²SCAN single point, 3 runs (6 atoms): from 64 s (1,936 k-points) to 1.8 min (1,914 k-points) on 4 vCPUs (Intel Xeon), summing to 4.1 min.", "Together these used 8.8 vCPU-hours.", "These runs were for 8 cuts of its faces together."]}}